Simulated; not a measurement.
{"formula": "BaPdTe", "space_group": "P6_3/mmc", "property": "band gap under pressure", "method": {"name": "r²SCAN+rVV10, from cells of slightly less and more volume with the shape and atoms relaxed, at 0 K", "program": "dft", "known_error": "In our tests of r²SCAN on nine mostly stiff crystals without moments, the gap's dE/d ln V was on average 1.0 eV from the measured one and its dE/dP 7 meV per GPa, though a soft crystal's error per GPa can be many times that."}, "notes": ["The slopes leave out spin–orbit coupling, which can change them.", "The remaining notes are on the crystal's structure and ground state.", "Without spin–orbit coupling, a narrow gap in r²SCAN+rVV10 of a compound of Sb, Te, Hg or Tl can be too wide as well as too narrow."], "caution": "Some of these results are doubtful; see the notes after them.", "values": {"gap_slope_with_pressure_meV_per_GPa": 9.4, "gap_slope_with_log_volume_eV": -0.52, "least_direct_gap_slope_with_log_volume_eV": -1.95, "hydrostatic_bulk_modulus_GPa": 55.3}, "structure": {"cell": {"a": 4.705, "c": 9.022}, "sites": [["Ba", "2a", 0, 0, 0], ["Pd", "2c", "1/3", "2/3", 0.25], ["Te", "2d", "1/3", "2/3", 0.75]], "relaxed_in": "r²SCAN+rVV10", "starting_structure": "a calculated one from the Alexandria database"}, "ground_state": {"method": "r²SCAN+rVV10", "program": "dft", "energy_above_hull_meV_per_atom": 48, "band_gap_eV": 0.26, "band_gap_with_spin_orbit_eV": 0.19, "magnetic_order": "none"}, "notes_on_the_results": {"notes": ["With 1% less and more volume (steps of 0.01 in ln V), and the shape and atoms relaxed, the pressure changes by +0.56 and −0.54 GPa, which is a bulk modulus of 55.3 GPa. Each 1% of volume changes a by 0.23% and c by 0.55%.", "The r²SCAN+rVV10 gap changes by +5 meV when squeezed and by −5 meV when stretched, so dE/d ln V is −0.52 eV and dE/dP is 9.4 meV per GPa.", "The least direct gap changes by +19 meV when squeezed and by −20 meV when stretched, so its dE/d ln V is −1.95 eV and its dE/dP is 35.3 meV per GPa.", "A slope of under 1 eV in the volume is within the method's error, so even its sign is unsure."]}, "run_times": {"this_property": ["r²SCAN+rVV10 relaxation in a fixed cell, 5 runs (6 atoms, 256 k-points, 1 step): 8 to 12 s each on 4 vCPUs, summing to 47 s.", "r²SCAN+rVV10 single point with band energies, 2 runs (6 atoms, 196 k-points, bands at 76 k-points): 16 to 18 s each on 4 vCPUs (AMD EPYC).", "Together these used 5.4 vCPU-minutes."]}}